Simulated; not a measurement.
{"series": "Loss of F from LaFₙ as a radical, in the gas", "what_changes": "the number of ligands, n", "about": "These values are gathered from the members' own records, and the series may have further members that aren't given here. A pair of members is compared in the methods that have both. The methods disagree on it if two put it in opposite orders, each by more than any stated margin, and it's otherwise too close to tell if one is within that margin. Signs are counted likewise. A percentage is null where the mean size is within the margin. Agreement between methods doesn't show that they're right.", "quantities": [{"quantity": "the reaction's enthalpy at 298 K, in kJ/mol", "methods_and_checks": ["Single points, in Gaussian bases, on PBE0-D3(BJ) structures, with shared vibrational and spin–orbit terms. CCSD(T) is in a triple-zeta basis, with MP2's correction to quadruple zeta. A member may never have been made. The check that follows covers only the members that are marked as within it. On 30 measured transition metals' bond enthalpies (nearly all to F, Cl or methyl, and none of them to Zr or Hf), ωB97M-V is off by a mean of 18 kJ/mol (4.8%), and passes the marks that were set beforehand."], "members": [{"member": "LaF3", "ωB97M-V": 655.9, "PBE0-D3(BJ)": 635.7, "r²SCAN-D4": 647.8, "ωB97M(2)": 639.8, "CCSD(T)": 640.9}, {"member": "LaF2", "note": "In ωB97M-V, LaF is a mixture of spins (⟨S²⟩ is 0.20, against 0.00 for a pure singlet), and its energy isn't corrected for that.", "ωB97M-V": 644.7, "PBE0-D3(BJ)": 641.0, "r²SCAN-D4": 650.3, "ωB97M(2)": 640.4, "CCSD(T)": 622.4}, {"member": "LaF", "note": "In ωB97M-V, LaF is a mixture of spins (⟨S²⟩ is 0.20, against 0.00 for a pure singlet), and its energy isn't corrected for that. In ωB97M-V, La is a mixture of spins (⟨S²⟩ is 0.86, against 0.75 for a pure doublet), and its energy isn't corrected for that. La has a degenerate ground state, whose spin–orbit lowering (about 10 kJ/mol to first order) is treated only roughly, and may be missed in part or wholly. Every method shares that error. The methods disagree on the spin of La: the quartet is lower in r²SCAN-D4. Every value is for the doublet.", "ωB97M-V": 658.5, "PBE0-D3(BJ)": 643.3, "r²SCAN-D4": 657.2, "ωB97M(2)": 651.5, "CCSD(T)": 643.9}], "agreement": {"margin": 4.0, "all methods": {"on_each_member's_sign": {"agree": 3, "disagree": 0}, "on_each_pair's_order": {"agree": 0, "disagree": 1, "too_close_to_tell": 2}}, "PBE0-D3(BJ) against ωB97M-V": {"on_each_member's_sign": {"agree": 3, "disagree": 0}, "on_each_pair's_order": {"agree": 0, "disagree": 1, "too_close_to_tell": 2}, "mean_difference": -13.0, "mean_absolute_difference_as_percent_of_the_mean_size": 2.0, "mean_absolute_difference_in_changes_between_members_as_percent_of_their_mean_size": 119.6}, "r²SCAN-D4 against ωB97M-V": {"on_each_member's_sign": {"agree": 3, "disagree": 0}, "on_each_pair's_order": {"agree": 1, "disagree": 0, "too_close_to_tell": 2}, "mean_difference": -1.27, "mean_absolute_difference_as_percent_of_the_mean_size": 0.8, "mean_absolute_difference_in_changes_between_members_as_percent_of_their_mean_size": 99.3}, "ωB97M(2) against ωB97M-V": {"on_each_member's_sign": {"agree": 3, "disagree": 0}, "on_each_pair's_order": {"agree": 1, "disagree": 0, "too_close_to_tell": 2}, "mean_difference": -9.13, "mean_absolute_difference_as_percent_of_the_mean_size": 1.4, "mean_absolute_difference_in_changes_between_members_as_percent_of_their_mean_size": 85.5}, "CCSD(T) against ωB97M-V": {"on_each_member's_sign": {"agree": 3, "disagree": 0}, "on_each_pair's_order": {"agree": 2, "disagree": 0, "too_close_to_tell": 1}, "mean_difference": -17.3, "mean_absolute_difference_as_percent_of_the_mean_size": 2.6, "mean_absolute_difference_in_changes_between_members_as_percent_of_their_mean_size": 55.8}}}, {"quantity": "the length of the bond that breaks, in Å", "methods_and_checks": ["Relaxed in PBE0-D3(BJ), in the DFT code. On 33 measured gas-phase bond lengths, PBE0-D3(BJ) is off by a mean of 0.009 Å (0.5%), and passes the marks that were set beforehand."], "members": [{"member": "LaF3", "PBE0-D3(BJ)": 2.102}, {"member": "LaF2", "PBE0-D3(BJ)": 2.058}, {"member": "LaF", "PBE0-D3(BJ)": 2.025}]}]}